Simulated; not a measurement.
{"series": "Guests put into the same voids of amorphous Ti₃₈B₂₅N₃₇, in which only the guest changes", "guest": "Hf", "host": "amorphous Ti₃₈B₂₅N₃₇", "what": "One extra Hf atom, put in turn into each cell's roomiest void and the roomiest that lies 4.5 Å or more from that, and the lowest way that was found out of the place in which it comes to rest. That can be the site of a host atom, which it has pushed away. These are single hops, often uphill or with neighbours moving too, and not a path across the film.", "method": "Plane-wave PAW DFT in our DFT code, in neutral cells at the host's own lattice, with a Gaussian smearing of 0.1 eV and no vibrational terms. r²SCAN relaxed the atoms to about 0.025 eV/Å, and ran climbing-image elastic bands to 0.06, at the one k-point (¼, ¼, ¼) and without the program's default test that a top has only one unstable direction. Its energies are single points with a search for lower electronic states, on a shifted 2×2×2 mesh, with a smooth cutoff centred on 510 eV, and are extrapolated to no smearing. PBEsol and RPBE have the same structures, scaled to the host's volume in that functional, with no relaxation or search of their own, so a very low barrier can come out negative. They start from r²SCAN's state, or for a foreign guest from V to Ni afresh, with a moment on it.", "search": "The learned potential PET-MAD-S 1.6 let the guest fall, up to six times, to any lower state that it found within 2 Å or behind a barrier under 0.3 eV. It then pulled it in up to 16 directions until it rested in a well 2 Å or more away, and relaxed up to six of those paths. r²SCAN ran up to four of the lowest. From r²SCAN's start, another learned potential then made bands to up to 32 points around the guest, and r²SCAN ran up to three of the lowest. Where r²SCAN met a lower start, both searches proposed again from there, for up to six rounds in all. r²SCAN's lowest band from the last start that moves the guest 1.8 Å or more is given, with any that ends in a well preferred. In 1 of the voids a like guest's result pointed to a much lower path or site, so its path, or its whole structure with this guest in its place, was tried too, with more rounds from any lower start. ", "definitions": "The solution energy is the cell's with the guest, less the host's and that of an atom of the guest's element. Where the host relaxed to a lower state once the guest was taken out, that state is the reference (host_settled_by_eV). The barrier is the path's top over its start, and the top over the element is the sum of those two. Any settling of the glass along the path counts in its top and end. An element's reference is its crystal, relaxed in each functional: hexagonal close-packed Hf. A rate is (kT/h) exp(−barrier/kT), with that prefactor assumed, for a guest that is already at the start. It ignores the hop back, and so is no rate of diffusion. Neighbours lie within 0.45 Å of the sum of the two covalent radii. Charges and volumes are Bader's, and are null where the program warned of unstable basins at or beside the guest, and for Be, whose charges proved erratic. Moments are Hirshfeld's, and in a host that is otherwise no magnet a small one on the cell alone may be an artefact. atoms_near lists those within 3.6 Å of the guest, by their x, y and z from it in Å. band is at the one k-point, and gives each image's distance of the guest from its start in Å, and its energy in eV. Of the other bands, an unfinished one was usually stopped as too high, so its top is no saddle, and one to no well ends under 0.05 eV below its top. band's_warnings are the program's own codes. estimated_change_at_a_relaxed_volume_eV comes from the pressures and the bulk modulus, and isn't included in any value.", "lab_check": "This missed its check. It rests on three loose measurements of Cu's activation energy, with a mark of 25% on average. The last probably includes the energy of solution, and our mean top over the element is 58% under it. We found no value that we could use for amorphous Ta–N, Ta–Si–N, Ti–Si–N, W–N or a carbide. In 32 scored cases in metallic glasses the same barrier was on average 53% off, and too low in all. So these single hops' barriers and rates shouldn't be taken for those of long-range diffusion. No solution energy was checked.", "known_errors": "Sites differ, so in nitrides and carbides a case's mean solution energy has a standard error of about 0.24 eV (34% of its typical size), and its mean barrier one of 0.23 eV (18%). In other hosts those are 0.16 eV (26%) and 0.18 eV (16%). A missed path leaves a barrier too high, and a missed site leaves a solution energy too high and usually its barrier too low. A settling of the glass that no run exposed counts as binding, and leaves a solution energy too low. The later rounds of the search lowered the first round's top by over 0.1 eV in 161 of 791 voids. In 5% of hops the motion across the top is chiefly the host's, so the barrier of the guest's own step may differ. In 15 cases, a search twice as hard from another seed moved 90 solution energies by a mean of 0.24 eV (31% of their mean size): 22 down and 14 up by over 0.1 eV, and at worst by 2.0. It moved 88 barriers by a mean of 0.29 eV (22% of their mean size): 22 down and 24 up by over 0.1 eV, and at worst by 2.5. It moved those 15 cases' mean barriers by a mean of 0.16 eV (12% of their mean size). Going from the one k-point to the mesh moved 1309 barriers of voids and vacancies by a mean of 0.05 eV (5% of their mean size), and a 3×3×3 mesh then moved 16 voids' barriers by a mean of 0.02 eV (1% of their mean size). VASP's r²SCAN, on the same structures, differed from 23 barriers by a mean of 0.005 eV (0.5% of their mean size). The test of a top's order left 13 voids' barriers unchanged, 12 of them in metallic glasses. Three more, in trial cells of nitrides, gave no comparison, as the repeat found a lower start. No larger cell was tried.", "the_host": {"cells": "3 periodic cells with no surface, chosen from four or five for a low energy and no strong Bragg peak, though so small a cell can be partly ordered or demixed. Learned potentials quenched them from the melt (NEP89, under 1 GPa, at about 7 and 8 K/ps; PET-MAD-S 1.6 at about 300 K/ps), with springs to keep hot anions from pairing. The learned PET-MAD-S 1.6 annealed each briefly and kept whichever of 400 or more local disturbances, swaps of unlike atoms among them, lowered it, and r²SCAN relaxed it to about zero stress. Such a glass can still settle further, and a deposited film can be more porous, less pure or crystalline.", "atoms_in_a_cell": {"B": 30, "N": 45, "Ti": 45}, "in_r²SCAN_without_spin": {"density_g_cm3": 4.27, "one_cell's_rough_bulk_modulus_GPa": 180, "states_at_the_Fermi_level_per_eV_and_atom": 0.31, "mean_Bader_charges_e": {"B": 0.27, "N": -1.88, "Ti": 1.7}}}, "over_the_voids": {"top_over_the_element_eV": {"count": 6, "mean": {"r²SCAN": 0.54, "PBEsol": 0.06, "RPBE": 0.61}, "r²SCAN's_range": [-0.52, 1.72], "r²SCAN's_standard_error": 0.34, "methods'_agreement_beyond_0.05_eV": {"on_each_member's_sign": {"agree": 4, "disagree": 2}, "on_each_pair's_order": {"agree": 14, "disagree": 1}}}}, "voids": [{"cell": 1, "top_over_the_element_eV": {"r²SCAN": 0.53, "PBEsol": -0.05, "RPBE": 0.68}, "in_r²SCAN": {"start's_distance_from_the_void_Å": 0.4, "at_the_start": {"neighbours": {"B": {"count": 2, "shortest_Å": 2.46, "mean_Å": 2.73}, "N": {"count": 5, "shortest_Å": 2.09, "mean_Å": 2.2}, "Ti": {"count": 10, "shortest_Å": 2.75, "mean_Å": 3.12}}, "charge_e": 2.0, "volume_Å³": 12.0, "moment_μB": 0.0, "atoms_near": "N -1.27 -1.65 0.17; N 1.58 -1.02 1.05; N 0.98 1.92 0.39; N 0.96 -0.87 -1.82; N -2.06 1.08 0.02; B -1.24 -1.36 1.64; Ti -0.96 2.49 -0.70; Ti 2.64 0.67 1.20; B -1.29 0.01 2.69; Ti -0.85 -2.32 -1.75; Ti 0.29 -2.85 1.02; Ti -0.33 0.47 -3.01; Ti 0.78 -0.82 2.87; Ti 2.66 -1.54 -0.57; N -1.85 -0.83 -2.54; Ti -3.09 -0.23 1.03; Ti -2.85 0.59 -1.78; Ti 0.44 2.42 2.40; B 1.22 3.26 -0.16"}, "host_atoms_displaced_over_1_Å_at_the_start": {}, "rise_in_the_cell's_pressure_on_insertion_GPa": 0.74, "estimated_change_at_a_relaxed_volume_eV": {"solution_energy": -0.01, "barrier": 0.0}, "at_the_top": {"neighbours": {"N": {"count": 6, "shortest_Å": 2.08, "mean_Å": 2.33}, "Ti": {"count": 9, "shortest_Å": 2.62, "mean_Å": 3.21}}, "charge_e": 2.14, "volume_Å³": 12.1, "moment_μB": 0.0, "atoms_near": "N -1.23 -0.64 -1.55; N 1.48 -1.29 -0.82; N -0.80 -1.58 1.28; N -1.83 1.04 0.86; N 1.16 1.78 1.49; Ti -0.31 -2.52 -0.65; Ti -0.59 2.52 0.54; N -1.13 2.04 -1.45; Ti -2.79 0.58 -0.90; N 1.86 -1.24 2.21; N 1.76 1.40 -2.20; B -0.81 -1.39 2.74; Ti -2.58 -0.33 1.99; Ti 2.54 0.55 2.13; Ti -0.94 0.97 -3.09; Ti 2.76 -0.26 -2.00; Ti 2.97 -1.78 0.67; B 2.06 -2.44 -1.53"}, "moving_most_across_the_top": "the guest", "at_the_end": {"neighbours": {"N": {"count": 6, "shortest_Å": 2.09, "mean_Å": 2.33}, "Ti": {"count": 9, "shortest_Å": 2.69, "mean_Å": 3.19}}, "charge_e": 2.17, "volume_Å³": 12.1, "moment_μB": 0.0}, "jump_Å": 2.06, "neighbours_left_behind": 9, "other_atoms_that_moved_over_1_Å": ["Ti 2.1"], "band": [[0.0, 0.0], [0.1, 0.15], [0.1, 0.27], [0.3, 0.51], [0.6, 1.07], [0.9, 1.43], [1.3, 1.6], [1.8, 1.5], [2.1, 1.25]], "other_bands'_tops_eV": ["2.08 (unfinished)", "2.09 (unfinished)", "2.10 (unfinished)", "2.34 (unfinished)", "2.95 (unfinished)"], "moved_with_spin": false, "rise_in_the_cell's_pressure_from_start_to_top_GPa": -0.02}}, {"cell": 1, "top_over_the_element_eV": {"r²SCAN": -0.31, "PBEsol": -0.64, "RPBE": -0.29}, "in_r²SCAN": {"start's_distance_from_the_void_Å": 1.4, "at_the_start": {"neighbours": {"B": {"count": 4, "shortest_Å": 2.33, "mean_Å": 2.57}, "N": {"count": 5, "shortest_Å": 2.22, "mean_Å": 2.32}, "Ti": {"count": 8, "shortest_Å": 3.07, "mean_Å": 3.47}}, "charge_e": 2.18, "volume_Å³": 12.6, "moment_μB": 0.0, "atoms_near": "N -0.57 -2.03 -0.72; N 1.82 -0.66 1.19; N -2.02 0.94 -0.61; B -1.23 -1.92 0.50; N -1.04 0.70 1.98; B -1.30 -0.82 1.91; N 0.02 2.29 -0.95; B -1.30 1.92 -1.37; B 1.30 -0.62 -2.39; Ti 0.76 1.39 -2.63; Ti 0.58 -2.14 2.18; Ti -2.67 1.80 1.09; Ti 3.33 0.61 0.48; N 2.49 2.34 0.65; Ti -0.17 -2.23 -2.70"}, "host_atoms_displaced_over_1_Å_at_the_start": {"B": 1, "N": 2, "Ti": 1}, "rise_in_the_cell's_pressure_on_insertion_GPa": 2.05, "estimated_change_at_a_relaxed_volume_eV": {"solution_energy": -0.09, "barrier": -0.06}, "at_the_top": {"neighbours": {"B": {"count": 5, "shortest_Å": 2.27, "mean_Å": 2.59}, "N": {"count": 3, "shortest_Å": 2.16, "mean_Å": 2.38}, "Ti": {"count": 5, "shortest_Å": 2.9, "mean_Å": 3.35}}, "charge_e": 1.81, "volume_Å³": 15.9, "moment_μB": 0.0, "atoms_near": "N -1.54 1.49 0.24; N 0.55 -2.10 0.18; B -0.02 -1.73 1.47; B 2.07 -0.27 -1.34; B -0.60 2.38 -0.46; N 0.72 2.71 0.03; B 0.94 -0.03 -2.69; B -0.23 -0.53 2.81; Ti 0.88 -2.08 -1.82; Ti 1.71 1.80 -1.54; N -0.30 0.98 3.06; N -2.86 -1.34 1.07; Ti -1.69 2.16 2.12; N -2.28 0.58 -2.60; N -0.97 2.96 -1.74"}, "moving_most_across_the_top": "the guest", "at_the_end": {"neighbours": {"B": {"count": 3, "shortest_Å": 2.33, "mean_Å": 2.57}, "N": {"count": 4, "shortest_Å": 2.13, "mean_Å": 2.18}, "Ti": {"count": 9, "shortest_Å": 3.02, "mean_Å": 3.27}}, "charge_e": 2.03, "volume_Å³": 12.9, "moment_μB": 0.0, "cell's_moment_μB": 0.1}, "jump_Å": 2.57, "neighbours_left_behind": 11, "other_atoms_that_moved_over_1_Å": [], "band": [[0.0, 0.0], [0.1, 0.15], [0.3, 0.67], [0.7, 1.29], [1.4, 1.87], [1.9, 1.39], [2.5, 0.53], [2.6, 0.05], [2.6, -0.08]], "other_bands'_tops_eV": ["1.93", "1.93", "3.08 (unfinished)"], "moved_with_spin": false, "rise_in_the_cell's_pressure_from_start_to_top_GPa": 0.6}}, {"cell": 2, "top_over_the_element_eV": {"r²SCAN": 0.94, "PBEsol": 0.7, "RPBE": 1.03}, "in_r²SCAN": {"start's_distance_from_the_void_Å": 0.2, "at_the_start": {"neighbours": {"B": {"count": 1, "shortest_Å": 2.81, "mean_Å": 2.81}, "N": {"count": 6, "shortest_Å": 2.12, "mean_Å": 2.32}, "Ti": {"count": 10, "shortest_Å": 2.74, "mean_Å": 3.1}}, "charge_e": 1.89, "volume_Å³": 12.4, "moment_μB": 0.0, "atoms_near": "N -1.36 0.36 -1.59; N 0.70 -2.07 0.14; N 1.61 0.45 -1.44; N 1.44 0.10 1.69; N -1.94 -0.81 1.19; Ti 1.84 -1.52 -1.35; N 1.13 2.49 0.27; B -1.19 -0.93 -2.37; Ti 0.60 1.92 2.04; Ti -0.82 -2.48 1.29; Ti 2.76 0.91 0.29; N 0.08 -1.65 -2.49; Ti -0.75 2.89 -0.53; B -1.51 -0.50 2.60; N -0.99 0.84 2.86; Ti -2.93 -0.99 -0.62; Ti 0.43 0.67 -3.08; Ti 2.17 -1.82 1.47; Ti -2.81 1.02 1.41; N 3.42 -1.04 0.04"}, "host_atoms_displaced_over_1_Å_at_the_start": {}, "rise_in_the_cell's_pressure_on_insertion_GPa": 2.57, "estimated_change_at_a_relaxed_volume_eV": {"solution_energy": -0.14, "barrier": -0.04}, "at_the_top": {"neighbours": {"B": {"count": 1, "shortest_Å": 2.87, "mean_Å": 2.87}, "N": {"count": 6, "shortest_Å": 2.18, "mean_Å": 2.3}, "Ti": {"count": 9, "shortest_Å": 2.81, "mean_Å": 3.04}}, "charge_e": 1.89, "volume_Å³": 12.3, "moment_μB": 0.0, "atoms_near": "N 1.28 0.19 1.75; N 0.52 -2.06 0.49; N -1.43 0.55 -1.56; N 1.63 0.06 -1.54; N 0.82 2.32 0.15; N -2.11 -0.63 1.25; Ti 1.15 -2.21 -1.29; Ti 2.60 1.05 0.33; Ti -1.08 2.54 -0.67; B -1.41 -0.77 -2.37; Ti 0.36 1.97 2.06; Ti -1.15 -2.34 1.35; N -0.28 -1.70 -2.45; Ti 2.16 -1.67 1.52; Ti 0.30 0.95 -3.01; B -1.69 -0.36 2.67; Ti -3.13 -0.87 -0.55; N -1.14 0.96 2.95; N 3.39 -0.83 0.19; Ti -3.00 1.15 1.41; B 2.64 1.04 -2.10"}, "moving_most_across_the_top": "Ti, 2.8 Å from the guest", "at_the_end": {"neighbours": {"B": {"count": 1, "shortest_Å": 3.0, "mean_Å": 3.0}, "N": {"count": 5, "shortest_Å": 2.03, "mean_Å": 2.13}, "Ti": {"count": 9, "shortest_Å": 2.81, "mean_Å": 3.09}}, "charge_e": 2.19, "volume_Å³": 11.4, "moment_μB": 0.0}, "jump_Å": 2.46, "neighbours_left_behind": 9, "other_atoms_that_moved_over_1_Å": ["Ti 3.1", "Ti 2.8", "N 1.0"], "band": [[0.0, 0.0], [0.1, 0.53], [0.3, 1.06], [0.6, 0.15], [0.7, -0.14], [0.8, -0.39], [0.8, -0.23], [1.0, -0.34], [1.4, -0.15], [2.3, -0.32], [2.5, -0.68]], "other_bands'_tops_eV": ["2.67 (unfinished)", "2.93 (unfinished)", "2.95 (unfinished)", "3.12 (unfinished)", "3.12 (unfinished)"], "moved_with_spin": false, "rise_in_the_cell's_pressure_from_start_to_top_GPa": 0.33}}, {"cell": 2, "top_over_the_element_eV": {"r²SCAN": -0.52, "PBEsol": -0.9, "RPBE": -0.38}, "in_r²SCAN": {"start's_distance_from_the_void_Å": 0.6, "at_the_start": {"neighbours": {"B": {"count": 4, "shortest_Å": 2.55, "mean_Å": 2.75}, "N": {"count": 5, "shortest_Å": 2.09, "mean_Å": 2.26}, "Ti": {"count": 9, "shortest_Å": 2.97, "mean_Å": 3.32}}, "charge_e": 2.12, "volume_Å³": 12.2, "moment_μB": 0.0, "atoms_near": "N 1.53 -1.07 0.95; N -1.86 0.20 1.03; N 1.72 0.71 -1.32; N -1.47 0.84 -1.66; N 0.87 2.19 0.48; B -1.20 -0.49 -2.20; B 2.08 1.56 -0.19; B -1.04 -2.60 0.16; Ti 1.25 -2.68 -0.27; Ti -2.86 -0.75 -0.56; B -2.07 -0.86 2.02; Ti 1.44 -0.62 -2.68; B -1.18 -2.25 1.82; Ti -0.83 2.73 -1.29; Ti 3.30 -0.53 -0.51; Ti 0.84 -2.29 2.36; N 3.17 1.07 0.76; Ti -0.92 -2.65 -2.07"}, "host_atoms_displaced_over_1_Å_at_the_start": {"Ti": 1}, "rise_in_the_cell's_pressure_on_insertion_GPa": 2.94, "estimated_change_at_a_relaxed_volume_eV": {"solution_energy": -0.18, "barrier": 0.07}, "at_the_top": {"neighbours": {"B": {"count": 3, "shortest_Å": 2.56, "mean_Å": 2.73}, "N": {"count": 4, "shortest_Å": 2.03, "mean_Å": 2.21}, "Ti": {"count": 10, "shortest_Å": 3.16, "mean_Å": 3.42}}, "charge_e": 2.24, "volume_Å³": 12.8, "moment_μB": 0.0, "atoms_near": "N 1.45 -1.41 0.14; N -2.03 -0.14 0.01; N 0.70 1.98 -0.44; B 1.92 1.30 -1.09; N 1.52 0.34 -2.11; B -2.17 -1.23 0.98; B -1.18 -2.60 0.74; N 1.73 0.78 2.44; N -1.00 1.91 2.22; N 3.02 0.83 -0.11; Ti 0.77 -2.59 1.64; B 0.97 -0.44 2.98; Ti -0.33 3.05 0.79; Ti 0.97 -2.90 -1.12; N -1.78 0.56 -2.72; Ti 2.93 -0.74 1.41; B -1.26 -3.08 -0.86; Ti -0.99 2.44 -2.23; Ti -2.93 -1.03 -1.57; Ti -3.17 1.54 -0.01; B -1.37 -0.76 -3.18; Ti 3.18 -0.80 -1.40"}, "moving_most_across_the_top": "the guest", "at_the_end": {"neighbours": {"B": {"count": 3, "shortest_Å": 2.61, "mean_Å": 2.67}, "N": {"count": 5, "shortest_Å": 2.07, "mean_Å": 2.18}, "Ti": {"count": 8, "shortest_Å": 3.13, "mean_Å": 3.34}}, "charge_e": 2.31, "volume_Å³": 11.2, "moment_μB": 0.0}, "jump_Å": 2.02, "neighbours_left_behind": 9, "other_atoms_that_moved_over_1_Å": ["Ti 1.5"], "band": [[0.0, 0.0], [0.0, 0.09], [0.1, 0.15], [0.5, 0.57], [1.0, 1.13], [1.6, 0.34], [1.9, 0.18], [1.9, 0.68], [1.9, 0.99], [2.0, 0.94], [2.0, 1.0]], "band's_warnings": ["neb_end_point"], "other_bands'_tops_eV": ["6.40 (unfinished)"], "moved_with_spin": false, "rise_in_the_cell's_pressure_from_start_to_top_GPa": -0.63}}, {"cell": 3, "top_over_the_element_eV": {"r²SCAN": 1.72, "PBEsol": 1.35, "RPBE": 1.72}, "in_r²SCAN": {"start's_distance_from_the_void_Å": 0.1, "at_the_start": {"neighbours": {"B": {"count": 4, "shortest_Å": 2.35, "mean_Å": 2.39}, "N": {"count": 5, "shortest_Å": 2.04, "mean_Å": 2.26}, "Ti": {"count": 7, "shortest_Å": 2.86, "mean_Å": 2.94}}, "charge_e": 1.98, "volume_Å³": 10.5, "moment_μB": 0.0, "atoms_near": "N 0.88 -1.74 -0.62; N 1.70 0.17 1.21; N 0.38 1.82 -0.96; N -2.22 0.36 0.16; B 0.68 -0.05 2.25; B -0.62 -1.27 1.90; B -0.13 0.99 -2.16; B -2.09 -1.04 0.80; N -0.53 2.27 1.61; Ti -1.53 2.40 -0.32; Ti 1.60 -2.03 1.29; Ti 0.35 -1.38 -2.53; Ti 2.19 1.90 0.25; Ti -2.27 -0.17 -1.92; Ti -0.82 -2.89 0.03; Ti -1.78 0.84 2.31; N -1.47 -2.10 -1.92; N 2.71 1.06 -1.49; B 2.00 -2.53 -1.04"}, "host_atoms_displaced_over_1_Å_at_the_start": {}, "rise_in_the_cell's_pressure_on_insertion_GPa": 2.23, "estimated_change_at_a_relaxed_volume_eV": {"solution_energy": -0.11, "barrier": -0.03}, "at_the_top": {"neighbours": {"B": {"count": 3, "shortest_Å": 2.31, "mean_Å": 2.56}, "N": {"count": 6, "shortest_Å": 2.08, "mean_Å": 2.29}, "Ti": {"count": 6, "shortest_Å": 2.62, "mean_Å": 2.87}}, "charge_e": 1.95, "volume_Å³": 11.0, "moment_μB": 0.0, "atoms_near": "N 0.90 1.81 -0.48; N -1.42 -1.45 0.44; N -0.24 0.54 2.12; N 0.19 -0.61 -2.15; B -0.32 -2.29 -0.12; N -1.51 1.98 0.17; Ti -1.86 -1.06 -1.52; N 2.43 -0.99 0.29; B 0.37 -2.01 -1.71; Ti 2.51 0.90 0.34; B -2.15 1.31 -0.98; Ti 0.23 2.42 1.35; Ti 0.50 1.32 -2.46; Ti -0.54 -1.60 2.28; B -1.34 0.42 3.04; B 3.06 -0.99 -1.10; Ti 1.79 -2.93 0.01; N 2.33 1.35 2.21"}, "moving_most_across_the_top": "the guest", "at_the_end": {"neighbours": {"B": {"count": 3, "shortest_Å": 2.28, "mean_Å": 2.57}, "N": {"count": 5, "shortest_Å": 2.05, "mean_Å": 2.15}, "Ti": {"count": 8, "shortest_Å": 2.69, "mean_Å": 3.04}}, "charge_e": 2.01, "volume_Å³": 10.7, "moment_μB": 0.0}, "jump_Å": 2.84, "neighbours_left_behind": 11, "other_atoms_that_moved_over_1_Å": [], "band": [[0.0, 0.0], [0.2, 0.38], [0.8, 1.97], [1.3, 2.44], [1.6, 2.57], [1.8, 2.78], [2.0, 3.19], [2.3, 3.47], [2.6, 3.37], [2.8, 3.2], [2.8, 3.17]], "other_bands'_tops_eV": ["3.49", "4.41 (unfinished)", "5.07 (unfinished)"], "moved_with_spin": false, "rise_in_the_cell's_pressure_from_start_to_top_GPa": 0.29}}, {"cell": 3, "took_the_site_of_a_host_atom": "Ti", "top_over_the_element_eV": {"PBEsol": -0.12, "RPBE": 0.88}, "in_r²SCAN": {"start's_distance_from_the_void_Å": 3.7, "at_the_start": {"neighbours": {"B": {"count": 3, "shortest_Å": 2.52, "mean_Å": 2.65}, "N": {"count": 6, "shortest_Å": 2.06, "mean_Å": 2.3}, "Ti": {"count": 7, "shortest_Å": 2.98, "mean_Å": 3.25}}, "charge_e": 2.24, "volume_Å³": 11.7, "moment_μB": 0.0, "cell's_moment_μB": 1.2, "atoms_near": "N -0.31 0.24 -2.02; N -0.16 -2.16 -0.54; N 2.05 -0.95 0.09; N 0.90 1.63 1.40; N -1.66 1.71 -0.02; B -2.46 0.51 -0.15; N -0.46 -1.65 1.87; B -1.09 -2.21 0.70; B 0.57 1.38 -2.44; Ti -2.03 -1.66 -1.42; Ti 2.72 0.45 1.15; B 0.87 1.06 2.85; Ti 1.27 -2.67 1.15; Ti -1.05 2.24 2.07; Ti 1.89 -2.18 -1.56; Ti -1.87 1.54 -2.33; B 1.10 3.12 1.22; N 3.13 1.65 -0.35"}, "host_atoms_displaced_over_1_Å_at_the_start": {"B": 2, "N": 2, "Ti": 2}, "rise_in_the_cell's_pressure_on_insertion_GPa": -0.06, "estimated_change_at_a_relaxed_volume_eV": {"solution_energy": 0.0, "barrier": -0.07}, "at_the_top": {"neighbours": {"B": {"count": 4, "shortest_Å": 2.39, "mean_Å": 2.62}, "N": {"count": 5, "shortest_Å": 2.07, "mean_Å": 2.31}, "Ti": {"count": 6, "shortest_Å": 2.79, "mean_Å": 3.19}}, "charge_e": 2.03, "volume_Å³": 13.0, "moment_μB": 0.0, "cell's_moment_μB": 0.6}, "moving_most_across_the_top": "the guest", "at_the_end": {"neighbours": {"B": {"count": 4, "shortest_Å": 2.37, "mean_Å": 2.6}, "N": {"count": 6, "shortest_Å": 2.09, "mean_Å": 2.28}, "Ti": {"count": 6, "shortest_Å": 2.73, "mean_Å": 3.1}}, "charge_e": 2.03, "volume_Å³": 11.9, "moment_μB": 0.0, "cell's_moment_μB": 0.6}, "jump_Å": 2.79, "neighbours_left_behind": 12, "other_atoms_that_moved_over_1_Å": ["Ti 2.4"], "band": [[0.0, 0.0], [0.1, 0.44], [0.4, 0.73], [1.3, 1.44], [1.5, 1.77], [1.5, 1.16], [1.5, 0.46], [1.6, 0.11], [1.8, 0.81], [2.4, 2.79], [2.8, 2.66]], "other_bands'_tops_eV": ["3.21 (unfinished)", "3.22 (unfinished)", "4.41 (unfinished)", "4.75 (unfinished)"], "moved_with_spin": false, "rise_in_the_cell's_pressure_from_start_to_top_GPa": 1.83}}], "run_times": ["a search for paths on the learned potential PET-MAD-S 1.6 (121 atoms): 4,000 s on 16 vCPUs (AMD EPYC).", "r²SCAN relaxations and elastic bands in our DFT code, for a guest in a void, 16 runs (121 atoms): 30 to 70 s each on one H100.", "searches for saddles and their ends with a learned potential, and not DFT, 7 runs (121 atoms): 25 to 95 s each on one shared H100.", "searches for lower electronic states, and single points in r²SCAN, PBEsol and RPBE, in our DFT code, 7 runs (120 to 121 atoms): 36 to 114 s each on one H100.", "a search for paths on the learned potential PET-MAD-S 1.6, 2 runs (121 atoms): 2,015 to 2,921 s each on 4 vCPUs (AMD EPYC).", "r²SCAN relaxation of an element's crystal in our DFT code (2 atoms): 15 s on 8 vCPUs (AMD EPYC).", "PBEsol relaxation of an element's crystal in our DFT code (2 atoms): 10 s on 8 vCPUs (AMD EPYC).", "RPBE relaxation of an element's crystal in our DFT code (2 atoms): 11 s on 8 vCPUs (AMD EPYC).", "searches for lower electronic states, and single points in r²SCAN, PBEsol and RPBE, in our DFT code, 2 runs (120 atoms): 26 to 29 s each on one H200."]}